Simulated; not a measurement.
{"formula": "BaAm2S4", "space_group": "Pnma", "property": "orbital make-up of the electronic states", "method": {"name": "r²SCAN+rVV10, with Löwdin's projections of the states", "program": "our DFT code", "known_error": "In our tests on 61 crystals, our DFT code and VASP agreed within 0.05 eV on a centre and 1 point on a share nine times in ten, but another choice of orbitals often changes a share by 10 to 60% of itself, and typically moves a centre by 0.1 eV, or by 0.3 for an early metal's d and 0.7 for a metal's p."}, "notes": ["Our DFT code projects the states on free atoms' orbitals, made orthogonal by Löwdin's method, and our own script averages over energy, so counts and shares are approximate.", "A shell's centre is the mean energy of the middle 80% of its filled states, over all its element's atoms, and its marks are the means around their 10% and 90% points. Its count includes its share of the bonds, so a formally empty shell has one too.", "Energies are from the Fermi level, and states are counted down to −12 eV, or −17 for Ba 5p, Am 6d and S 3p. A shell may have gaps between its marks, so its centre is a mean and needn't be a level. Weight in a distant band can pull a mark far out, and the centre too.", "In reality the 5f states of Am are much changed by spin–orbit coupling and by correlation, which are left out, so their figures are only a rough guide.", "Densities of states are of both spins, and are converged to about 5%, except beside narrow peaks and in dips. Those at the Fermi level are averaged over about 0.1 eV, so beside a steep edge they take in its tail.", "The rest of the states lies in shells that aren't named, such as most elements' outer s, or in no orbital, as between the atoms. Most metals' empty p shells aren't projected on, so their neighbours' counts and shares take in part of that weight.", "The empty d shell of Ba is projected on for the shares, and not for the counts.", "The d shells of Ba and Am are wide enough to take in part of the neighbours' states, so their weight in the filled states and at the Fermi level can be too high.", "These states are calculated without spin–orbit coupling, which would split Ba 5p.", "The remaining notes are on the crystal's structure and ground state.", "Nearly all the compounds of Am from which the hull is built are copies of like elements' compounds, so a missing competing phase is likelier than usual.", "A partly filled 5f shell has several states in r²SCAN, and a calculation can end in one that is up to 0.1 eV per atom above the lowest, with another gap and another ranking of the magnetic orders. In our tests against measurement, r²SCAN bound trivalent americium too weakly, by about 0.8 eV for each Am atom, and tetravalent by 0.4. So it can make americium divalent where it really isn't.", "The ground state's moments on americium are the spins alone, without the orbital moments that spin–orbit coupling brings. In trivalent americium, the usual kind, the orbital moment cancels the spin, so americium may really have no moment.", "r²SCAN puts the filled 5f levels of americium too high and the empty ones too low, which can close a gap, and then makes its magnetic order unreliable.", "r²SCAN+rVV10 can give a metal moments that are too large, or that the real one lacks, and can choose the wrong order."], "values": {"filled_shells": {"Ba 5p": {"electrons_per_atom": 6.0, "centre_eV": -12.77, "lower_mark_eV": -13.5, "upper_mark_eV": -11.6}, "Am 6d": {"electrons_per_atom": 2.0, "centre_eV": null, "lower_mark_eV": null, "upper_mark_eV": -1.9}, "Am 5f": {"electrons_per_atom": 6.4, "centre_eV": -0.83, "lower_mark_eV": -2.0, "upper_mark_eV": -0.3}, "S 3p": {"electrons_per_atom": 4.7, "centre_eV": -2.59, "lower_mark_eV": -3.7, "upper_mark_eV": -1.5}}, "states_at_the_fermi_level_per_eV_per_atom": 0.51, "mean_states_per_eV_per_atom_in_ranges_from_the_fermi_level": {"−1.5 to 0 eV": 1.22, "−0.3 to 0 eV": 0.71, "0 to 0.3 eV": 0.6, "0 to 1.5 eV": 0.19}, "shares_at_the_fermi_level_percent": {"Am 5f": 72, "S 3p": 20, "Am 6d": 4, "Ba 5d": 2, "the rest": 2}, "states_at_the_fermi_level_per_eV_per_atom_of_its_element": {"Ba 5d": 0.066, "Am 6d": 0.064, "Am 5f": 1.29, "S 3p": 0.18}}, "structure": {"cell": {"a": 12.04, "b": 4.145, "c": 14.733}, "sites": [["Ba", "4c", 0.2485, 0.25, 0.1584], ["Am", "4c", 0.079, 0.25, 0.3924], ["Am", "4c", 0.0755, 0.25, 0.8958], ["S", "4c", 0.0748, 0.25, 0.5795], ["S", "4c", 0.2858, 0.25, 0.824], ["S", "4c", 0.3693, 0.25, 0.5189], ["S", "4c", 0.4869, 0.25, 0.2822]], "relaxed_in": "r²SCAN+rVV10", "starting_structure": "a guess, made by putting other elements into another crystal's structure, with its cell estimated from like compounds, by learned potentials and a fit to DFT's volumes"}, "ground_state": {"method": "r²SCAN+rVV10", "program": "our DFT code", "energy_above_hull_meV_per_atom": 1, "magnetic_order": "ferromagnetic"}, "notes_on_the_results": {"notes": ["Part of Am 6d lies far down, among the s bands, which pull its lower mark down to −12.5 eV, and can pull its centre too, which comes out at −4.81 eV, so neither is given as a value.", "Within 1.5 eV of the Fermi level the density of states, per eV and atom and averaged over about 0.1 eV, is highest (2.87) at −0.70 eV. It stays above half of that from −1.03 to −0.48 eV. Unaveraged, it is under 0.002, as in a gap or a very light band, from about +0.88 to +1.23 eV.", "The remaining notes are on the crystal's structure and ground state.", "Spin–orbit coupling takes the ground state's density of states at the Fermi level from 0.51 to 0.62 per eV per atom."]}, "run_times": {"this_property": ["Our DFT code, r²SCAN+rVV10 single point with density of states, 2 runs (28 atoms, 81 k-points, 480-point k-mesh for the density of states, spin-polarised): 15 to 16 min each on 16 vCPUs (Intel Xeon).", "Of these, the runs added for the analysis of the shells (methods run: r²SCAN+rVV10) used 4.2 vCPU-hours.", "Of these, the runs added for the analysis of the Fermi level (methods run: r²SCAN+rVV10) used 3.9 vCPU-hours.", "A calculation may also rest on runs that weren't added for it."]}}